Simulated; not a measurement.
{"material": "amorphous Si₉₅Zr₅ oxynitride with 59% N", "nominal_atomic_percent": {"N": 35.81, "O": 24.89, "Si": 37.34, "Zr": 1.97}, "how_its_cells_were_made": "The learned potential PET-MAD-S 1.6 cooled 6 melts of about 100 atoms (starting temperature 3600 to 4300 K) at 79 to 94 K/ps, with its pressure corrected to DFT's, to 45% of their starting temperature, and then to 300 K in a few ps. VASP, in r²SCAN+rVV10 without spin, then relaxed each glass's atoms and volume at 0 K. Springs kept the hot anions from pairing. So fast a quench leaves more disorder than a real glass has, and the composition may really crystallise or unmix.", "cell": "Number 3 of 6. One cell's values scatter about the glass's.", "atoms_in_the_cell": {"N": 36, "O": 26, "Si": 38, "Zr": 2}, "structure": {"method": "A learned potential's quench, last relaxed in r²SCAN+rVV10 by our DFT code.", "cubic_cell_side_angstrom": 10.71, "positions_angstrom": {"N": [[8.22, 8.15, 2.2], [6.72, 2.18, 1.72], [3.61, 8.2, 4.02], [7.02, 2.04, 6.38], [9.39, 2.56, 5.16], [9.46, 7.0, 9.95], [4.4, 1.4, 0.4], [8.05, 5.33, 0.92], [2.3, 10.47, 0.63], [9.74, 10.3, 5.81], [1.33, 7.82, 0.71], [7.25, 8.96, 10.17], [3.84, 6.01, 7.57], [9.2, 6.28, 7.19], [6.88, 1.66, 9.34], [3.39, 5.26, 4.9], [10.01, 9.58, 0.46], [5.83, 6.32, 5.53], [5.47, 7.92, 8.82], [8.79, 3.41, 8.03], [7.62, 6.3, 3.73], [1.17, 3.54, 4.24], [1.37, 3.29, 8.83], [4.9, 1.22, 7.09], [2.6, 1.65, 2.76], [7.17, 10.16, 7.49], [10.24, 2.83, 2.61], [4.85, 8.83, 1.08], [0.09, 8.74, 3.07], [10.14, 6.23, 1.9], [2.16, 5.43, 10.13], [9.51, 8.92, 8.38], [4.38, 10.51, 2.7], [2.35, 0.73, 8.31], [4.94, 1.97, 4.29], [9.0, 7.89, 5.0]], "O": [[5.79, 6.43, 0.3], [0.9, 6.97, 8.51], [10.45, 4.4, 10.55], [3.09, 10.65, 5.07], [9.2, 0.88, 8.12], [4.87, 6.24, 2.94], [1.96, 6.42, 2.95], [1.99, 3.1, 0.79], [8.89, 0.0, 2.68], [5.0, 10.36, 9.03], [2.56, 3.3, 6.62], [1.24, 8.67, 5.48], [0.56, 0.87, 4.14], [5.1, 3.86, 6.44], [9.25, 2.0, 10.55], [0.56, 1.7, 6.68], [7.23, 5.41, 9.0], [9.76, 5.2, 4.52], [5.86, 3.81, 10.52], [3.58, 8.71, 6.81], [1.07, 5.32, 6.24], [4.36, 3.46, 2.07], [2.99, 7.97, 9.31], [7.86, 4.68, 6.15], [6.35, 4.1, 3.69], [6.25, 8.83, 3.83]], "Si": [[7.66, 8.06, 3.84], [8.46, 6.42, 2.21], [10.39, 1.15, 5.47], [9.99, 7.27, 8.33], [3.89, 0.44, 8.13], [4.85, 8.91, 2.92], [1.73, 2.14, 7.68], [8.25, 5.02, 7.83], [8.93, 10.16, 7.36], [8.59, 2.05, 9.09], [9.46, 9.33, 2.1], [3.7, 0.83, 3.82], [2.87, 9.04, 5.34], [6.35, 9.35, 8.72], [8.78, 6.16, 5.42], [3.32, 2.4, 1.38], [5.77, 7.98, 10.59], [3.98, 7.63, 8.04], [8.33, 3.04, 6.37], [5.38, 2.37, 5.91], [5.63, 2.87, 2.92], [10.44, 8.94, 4.85], [1.32, 3.98, 10.34], [5.96, 2.19, 0.1], [6.7, 5.19, 10.55], [10.19, 3.7, 4.12], [1.05, 9.49, 0.57], [6.5, 1.06, 7.7], [3.41, 6.5, 3.72], [3.96, 10.44, 1.01], [1.07, 2.16, 3.23], [8.95, 8.68, 10.05], [9.66, 5.68, 0.34], [1.87, 7.04, 10.02], [4.62, 5.41, 6.18], [6.03, 5.68, 4.01], [2.04, 4.34, 5.38], [0.75, 7.26, 2.26]], "Zr": [[2.02, 5.1, 7.98], [8.75, 1.75, 1.72]]}}, "density": {"method": "The volume that VASP's r²SCAN+rVV10 gave after the learned potential's quench.", "known_error": "It was 4% from the measured density (root mean square) in 45 oxide glasses and dense films.", "g_per_cm3": 2.93}, "thermal_conductivity": {"method": "Calculated by the harmonic theory of Allen and Feldman, in r²SCAN+rVV10 without spin, by our plane-wave PAW DFT code. That relaxed the cell's atoms again at its volume, to 0.003 eV/Å, and found its force constants by perturbation theory, at 500 eV and Γ. They were interpolated to 4×4×4 wavevectors, with the long-ranged forces of the Born charges. A mode's diffusivity sums its couplings to the others by the heat flux, and we gave that sum's delta function a Gaussian's standard deviation of 1.7 meV, which is four spacings of the lower half of the modes. The modes have Bose–Einstein statistics, and the structure is frozen at every temperature. Anharmonicity, the long free paths of sound waves, any electrons' heat and a film's interfaces are left out.", "known_error": "It usually reads low, and it failed its check on films. For about 55 bulk oxide glasses at room temperature, it gave a median 0.8 of the measured value, and 0.65 to 1.1 for eight in ten. About a quarter of those were measured as diffusivities, which we multiplied by our own heat capacities. For 19 oxide and nitride films the median was 0.8 too, but that range was 0.5 to 1.6, and it predicted the changes between one laboratory's films no better than assuming none. In–Zn and In–Ga–Zn oxides read 0.45 to 0.75, and no oxide of Hf or Zr could be checked. Other temperatures are nearly unchecked, and the cold values can be much lower still, as Si₃N₄'s was at 100 K.", "at_300_k_w_per_m_k": 1.02, "along_x_y_and_z_at_300_k_w_per_m_k": [1.04, 1.06, 0.966], "by_temperature_w_per_m_k": {"100 K": 0.409, "150 K": 0.631, "200 K": 0.799, "250 K": 0.926, "300 K": 1.02, "400 K": 1.16, "500 K": 1.24, "600 K": 1.29}}, "dielectric_response": {"method": "Perturbation theory in r²SCAN+rVV10 by our DFT code, on a shifted 2×2×2 mesh, with the ions' part from the harmonic modes at Γ. One soft mode can dominate that part in a cell.", "known_error": "These weren't themselves checked against measurements. In 356 oxide cells both constants were a median 2% above those of a method in VASP, whose static constant erred by about 25% against measured oxides. That one was 1.6 to 1.8 times too high for five of nine films with much La or Zr, and only 0.4 to 0.6 of the four highest measured constants, those of Nb₂O₅, SrTa₂O₆, LaLuO₃ and a bismuth borate.", "electronic_dielectric_constant": 3.43, "static_dielectric_constant": 7.1, "mean_born_charges_e": {"N": -2.25, "O": -1.95, "Si": 3.25, "Zr": 4.1}}, "run_times": ["r²SCAN+rVV10 relaxation, perturbation theory with a field and Allen–Feldman sums in our DFT code (102 atoms): 382 s on 16 vCPUs (AMD EPYC)."]}